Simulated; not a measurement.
{"formula": "NdSF", "space_group": "P4/nmm", "property": "point defect", "of": {"defect": "F vacancy"}, "method": {"name": "HSE06 supercell at one k-point, with the atoms held where r²SCAN left them after a search in PBEsol, and corrected for its size", "program": "VASP 6.6.1, with our DFT code for the band gap and the permittivities, and pydefect 0.10.1 for the correction", "known_error": "Seven anion vacancies' levels were 0.5 eV from measured ones on average."}, "notes": ["Charges from +1 to −1 were calculated, in a supercell of 48 atoms whose images lie 10.5 Å apart. There, at one mean-value k-point, away from Γ, VASP relaxed five defect structures with PBEsol, and then, with r²SCAN, the best at each charge that the defect held. A relaxation stops, often at its first step in the second functional, once it is predicted to gain under 4 meV more in the first or 8 meV in the second, and that gain is counted. One that runs out of steps may have up to 50 meV left. The size correction (after Kumagai and Oba) uses a static permittivity of 13.6 to 15.6 by axis.", "A shallow level's depth isn't the hybrid's own, since the model takes its mass and permittivity from the study in r²SCAN.", "The remaining notes are on the crystal's structure and ground state.", "Nd is calculated as trivalent, with its 4f electrons held in the core, so their moment and levels are left out. Its PAW file is pslibrary's, regenerated with an added f projector that was set by agreement with VASP.", "The gap in r²SCAN is typically 20 to 30% too narrow, by our tests."], "values": {"host_band_gap_eV": 2.16, "stable_charges": [1, 0], "transition_levels": [{"charges": "+1/0", "above_valence_band_eV": 2.13, "below_conduction_band_eV": 0.02, "kind": "shallow donor"}]}, "structure": {"origin_choice": 2, "cell": {"a": 3.946, "c": 6.935}, "sites": [["Nd", "2c", 0.25, 0.25, 0.2281], ["S", "2c", 0.25, 0.25, 0.6487], ["F", "2a", 0.75, 0.25, 0]], "relaxed_in": "r²SCAN", "starting_structure": "a measured one from the Crystallography Open Database"}, "ground_state": {"method": "r²SCAN", "program": "our DFT code", "energy_above_hull_meV_per_atom": 0, "magnetic_order_without_4f_moments": "none"}, "notes_on_the_results": {"notes": ["VASP then ran HSE06 on two of the defect's structures and on the perfect cell, with the atoms held. Those are the states that were stable in r²SCAN or might become so, and the hybrid hasn't tested any other charge. The valence-band top is the perfect cell's highest level, moved by r²SCAN's step from its k-point to the true top, and the gap of 2.2 eV is HSE06's by our DFT code. The 4f electrons of Nd are held in the core, so any band edge, level or trapping that they would bring is left out.", "As the Fermi level rises through the gap, the defect's charge goes from +1 to 0. (+1/0) is shallow: no deeper state of its electron was found, and a hydrogen-like model with a calculated band mass of 0.4 free-electron masses binds it by roughly 0.024 eV. No negative state was found to be stable in the gap.", "Counting from the valence-band top, the study from r²SCAN's energies, in the same gap, has (+1/0) shallow, about 0.024 eV from the conduction-band bottom by a hydrogen-like model.", "At a charge of +1, its 4 nearest Nd (at first 2.53 Å away) move about 0.15 Å outwards, and its 4 nearest F (at first 2.79 Å away) move by under 0.05 Å on average."]}, "run_times": {"this_property": ["Our DFT code, r²SCAN single point (6 atoms, 96 k-points): 5 s on 4 vCPUs (Intel Xeon).", "Our DFT code, HSE06 single point with band energies (6 atoms, 108 k-points, bands at 2 k-points): 45 s on 16 vCPUs (Intel Xeon).", "Our DFT code, r²SCAN single point with band energies (6 atoms, 216 k-points, bands at 4 k-points): 6 s on 4 vCPUs (Intel Xeon).", "Our DFT code, r²SCAN DFPT Γ-point phonons, permittivity and Born charges with their ground state (6 atoms, 128 k-points, 128-point k-mesh for the field's response in a reduced basis, 1,008-point k-mesh for the sum of the electric susceptibility): 4.0 min on 4 vCPUs (Intel Xeon).", "pydefect, finite-size charge corrections, 6 runs: 2 to 3 s each on 4 vCPUs, summing to 14 s.", "Its runs, timed or not, include those on the perfect crystal, and the semilocal search for the defect's structures."]}}